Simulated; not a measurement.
{"material": "amorphous SiO₂/largely crystalline HfO₂ with an oxide layer of 75% Li and 25% Pb", "family": "dipole layers between amorphous silica and largely crystalline hafnia", "design": {"dopant": "Li", "codopant": "Pb", "share": 25}, "added_cations_1e14_per_cm2": {"Li": 5.44, "Pb": 1.81}, "method": "Learned potentials made this structure. NEP89 quenched the two films, and PET-MAD relaxed them, and then, with every mass set to 25 u, melted the middle of the stack at 5000 K, held it at 3200 K for 4.5 ps, cooled it to 1400 K in 9 ps and then to 100 K, and relaxed it. r²SCAN at 500 eV (PAW, Γ point, dipole correction) then relaxed it for up to 12 steps, towards 0.12 eV/Å. Atoms tagged 0 stayed where the potentials put them, and those tagged 2 moved as one body. The undoped stacks' and crystalline oxides' values were calculated beforehand in the DFT code, with the same PAW files. A threshold shift is the vacuum step of a blank, which is the same stack with a layer of HfO₂, less this stack's.", "check_against_measurements": "This method missed its check: for six elements, differences between mean shifts were 0.32 V off, where 0.25 was allowed and predicting no change gives 0.44. That supports a large change's direction, and not its size. The other quantities are unchecked. No measured shift was compared for Li. No measured shift was compared for Pb.", "limits": "There is no silicon channel, gate metal or fixed charge, and the layer was put at the interface by hand. The potentials have no explicit long-range electrostatics. PET-MAD's energies favour large dipoles more than r²SCAN's do, so it probably exaggerates differences between layers. The slab's free faces can set its gap. The melt's height is fixed by an assumed volume for each oxide, which the added thickness mostly repeats.", "note": "This is one small glass. Its step scatters from glass to glass by 0.6 to 1.2 V, depending on the layer, so only the mean of many is a prediction. A state's shares are as the DFT code divides it among the atoms, and another division would give other shares.", "zero_of_the_shifts": "The blank only adds HfO₂ to HfO₂, which should shift nothing, yet its vacuum step lies 0.26 ± 0.05 V from that of the stack with no layer, for an unknown cause. So the zero of these shifts is unsure by about that much, and those from the blank were mostly more negative than the measured ones.", "threshold_shift_of_all_cells_V": {"mean": -0.996, "standard_error": 0.079, "cells": 126, "mean_from_the_stack_with_no_layer": -0.726}, "r2SCAN": {"vacuum_step_hafnia_less_silica_eV": -0.218, "slab_gap_eV": 3.706, "highest_filled_state_shares": {"Si": 0.04, "O": 0.92, "Hf": 0.0, "Pb": 0.0, "Li": 0.03}, "lowest_empty_state_shares": {"Si": 0.02, "O": 0.4, "Hf": 0.03, "Pb": 0.54, "Li": 0.01}, "threshold_shift_V": -1.03, "largest_force_left_eV_per_angstrom": 0.107, "dopants": {"Li": {"effective_coordination_number": 2.78, "oxygen_bond_angstrom": 1.923, "share_of_its_oxygens_on_Si": 0.8, "share_of_its_oxygens_on_Hf": 0.33}, "Pb": {"effective_coordination_number": 3.14, "oxygen_bond_angstrom": 2.348, "share_of_its_oxygens_on_Si": 0.67, "share_of_its_oxygens_on_Hf": 0.5}}, "Si_O_Si_bridges": 40, "oxygens_on_one_Si": 16, "O_O_bonds": 0}, "structure_from_the_learned_potentials": {"cell_angstrom": [10.5, 10.5, 28.0], "elements": "Si O O O O O O Si O Si O O Si O Si Si O O O O O O O Si O Si Si Si O Si O O Si O Si O O O Si Si O O O O O O Si Si O O O O O O Si Si O O O O O Si Si O O O O Si O Si O Si Hf O O Hf O O Hf Hf Hf O O Hf O O Hf O O O O O O Hf Hf O O Hf O O O O O O O O Hf O O Hf O O Hf Hf O O Hf O O O O O O Hf O Hf O O O Hf O O O Hf Hf Hf Hf O O O O O Hf Hf Pb Li Li Pb Li O Li Li O Li O O O", "tags": "1110101010101110100110010101011000111110100101100001110011010011010000012111122211122211212122121112111211122212212212112221211112122121212122221111111111111", "positions_angstrom": [[8.153, 0.596, 16.824], [5.366, 8.043, 12.794], [1.245, 2.625, 12.213], [4.388, 4.452, 6.089], [3.258, 8.402, 11.532], [7.135, 4.186, 6.022], [1.356, 10.308, 11.395], [8.097, 5.47, 6.398], [4.559, 3.701, 10.691], [2.338, 1.19, 5.834], [5.943, 1.368, 9.817], [5.652, 2.505, 7.467], [3.94, 7.334, 12.602], [9.055, 6.51, 11.747], [8.52, 5.03, 11.519], [0.326, 8.301, 8.458], [8.831, 9.024, 12.071], [5.387, 7.601, 8.067], [7.51, 8.94, 7.0], [4.581, 0.483, 14.16], [1.999, 4.63, 10.829], [2.685, 3.723, 7.801], [7.8, 0.941, 7.591], [0.84, 3.521, 10.918], [9.202, 10.196, 5.445], [4.724, 1.904, 13.429], [0.176, 9.542, 5.776], [1.843, 2.804, 13.738], [9.549, 5.746, 5.697], [4.64, 2.104, 10.446], [9.807, 4.064, 11.165], [5.148, 8.707, 5.805], [6.307, 1.23, 8.238], [0.181, 9.492, 7.39], [1.776, 8.843, 10.971], [3.508, 2.998, 13.711], [9.647, 8.186, 9.588], [3.816, 6.12, 9.659], [7.477, 4.445, 8.932], [5.132, 10.328, 6.061], [7.632, 4.647, 12.812], [1.743, 5.409, 5.861], [5.978, 4.854, 8.303], [7.418, 5.208, 10.353], [0.517, 6.892, 7.668], [3.364, 1.735, 9.535], [3.588, 5.048, 10.753], [0.481, 6.482, 6.094], [0.49, 7.967, 5.309], [2.345, 2.781, 5.376], [3.814, 0.568, 5.516], [3.044, 7.187, 13.937], [1.73, 8.572, 9.319], [4.031, 5.734, 12.207], [2.765, 4.144, 6.231], [6.256, 7.944, 6.736], [7.865, 2.941, 9.066], [5.929, 4.752, 15.021], [8.501, 5.274, 7.973], [4.538, 1.369, 11.889], [6.557, 0.323, 5.398], [7.849, 10.387, 6.329], [7.031, 3.915, 14.156], [0.725, 7.783, 11.626], [1.267, 0.123, 5.204], [0.896, 2.652, 9.486], [5.297, 0.058, 7.687], [2.272, 2.344, 8.547], [1.971, 1.234, 7.417], [5.749, 4.013, 6.913], [7.004, 6.656, 6.118], [9.643, 7.926, 11.237], [10.011, 2.237, 22.361], [9.602, 0.438, 19.567], [0.989, 2.021, 17.532], [8.647, 5.644, 18.613], [2.766, 9.052, 16.23], [3.613, 3.986, 22.787], [2.171, 7.485, 21.266], [4.762, 5.734, 22.354], [10.08, 4.846, 15.326], [7.697, 7.52, 19.169], [0.761, 9.498, 17.775], [10.01, 5.736, 22.369], [6.011, 5.735, 20.769], [6.053, 0.484, 22.735], [9.948, 2.264, 18.884], [8.096, 9.587, 17.619], [8.862, 7.488, 22.796], [1.475, 1.478, 14.524], [8.865, 0.493, 22.796], [2.657, 0.498, 19.213], [8.863, 3.985, 22.791], [4.76, 9.232, 22.359], [9.625, 9.09, 18.946], [0.761, 9.23, 20.784], [8.34, 1.901, 17.764], [1.252, 5.811, 18.433], [8.391, 3.751, 15.019], [0.804, 3.988, 22.734], [10.158, 4.945, 17.256], [2.163, 4.064, 19.073], [7.581, 6.214, 16.887], [3.289, 9.233, 20.972], [6.651, 0.71, 16.182], [0.726, 9.39, 14.621], [2.856, 9.205, 18.282], [8.54, 2.238, 20.972], [0.805, 0.487, 22.734], [7.426, 7.487, 21.262], [2.441, 7.42, 19.127], [3.613, 7.485, 22.786], [10.012, 9.236, 22.371], [1.573, 7.635, 15.158], [8.54, 9.239, 20.985], [3.285, 5.735, 20.97], [4.909, 10.269, 16.038], [0.768, 2.236, 20.778], [5.117, 6.382, 17.789], [4.464, 3.4, 17.545], [0.759, 5.74, 20.782], [3.292, 2.234, 20.977], [6.054, 3.992, 22.734], [2.931, 2.286, 18.224], [3.614, 0.483, 22.79], [6.462, 7.888, 17.536], [3.282, 0.923, 16.736], [4.884, 9.265, 17.916], [7.055, 4.381, 18.8], [7.428, 0.488, 21.268], [10.189, 7.088, 18.768], [8.538, 5.738, 20.981], [6.053, 7.481, 22.73], [5.926, 4.69, 17.193], [7.424, 3.988, 21.262], [1.083, 0.267, 16.106], [4.76, 2.235, 22.366], [10.303, 6.651, 14.732], [6.014, 2.241, 20.784], [6.05, 8.564, 15.656], [0.804, 7.487, 22.744], [6.014, 9.231, 20.777], [2.175, 3.984, 21.261], [2.177, 0.484, 21.263], [10.235, 0.213, 12.941], [3.666, 7.635, 8.671], [5.593, 6.38, 9.291], [7.304, 7.729, 13.877], [9.291, 1.979, 8.697], [6.165, 2.615, 13.629], [4.084, 4.94, 14.119], [4.572, 9.877, 12.398], [1.859, 6.328, 16.645], [4.528, 5.983, 19.494], [9.62, 4.094, 19.49], [9.522, 0.507, 15.938], [1.196, 4.1, 14.424]]}, "structure_after_r2SCAN": {"cell_angstrom": [10.5, 10.5, 28.0], "elements": "Si O O O O O O Si O Si O O Si O Si Si O O O O O O O Si O Si Si Si O Si O O Si O Si O O O Si Si O O O O O O Si Si O O O O O O Si Si O O O O O Si Si O O O O Si O Si O Si Hf O O Hf O O Hf Hf Hf O O Hf O O Hf O O O O O O Hf Hf O O Hf O O O O O O O O Hf O O Hf O O Hf Hf O O Hf O O O O O O Hf O Hf O O O Hf O O O Hf Hf Hf Hf O O O O O Hf Hf Pb Li Li Pb Li O Li Li O Li O O O", "tags": "1110101010101110100110010101011000111110100101100001110011010011010000012111122211122211212122121112111211122212212212112221211112122121212122221111111111111", "positions_angstrom": [[8.258, 0.657, 16.83], [5.426, 8.027, 12.772], [1.324, 2.636, 12.22], [4.388, 4.452, 6.089], [3.303, 8.391, 11.505], [7.135, 4.186, 6.022], [1.388, 10.29, 11.398], [8.097, 5.47, 6.398], [4.583, 3.7, 10.69], [2.338, 1.19, 5.834], [5.956, 1.37, 9.812], [5.652, 2.505, 7.467], [3.99, 7.337, 12.586], [9.092, 6.495, 11.732], [8.56, 5.015, 11.512], [0.326, 8.301, 8.458], [8.899, 9.004, 12.112], [5.387, 7.601, 8.067], [7.51, 8.94, 7.0], [4.692, 0.452, 14.149], [2.03, 4.633, 10.81], [2.685, 3.723, 7.801], [7.8, 0.941, 7.591], [0.884, 3.515, 10.927], [9.202, 10.196, 5.445], [4.819, 1.881, 13.431], [0.176, 9.542, 5.776], [1.945, 2.779, 13.74], [9.549, 5.746, 5.697], [4.654, 2.104, 10.447], [9.85, 4.051, 11.162], [5.148, 8.707, 5.805], [6.307, 1.23, 8.238], [0.181, 9.492, 7.39], [1.813, 8.832, 10.96], [3.611, 2.98, 13.719], [9.664, 8.196, 9.6], [3.848, 6.118, 9.66], [7.48, 4.445, 8.935], [5.132, 10.328, 6.061], [7.678, 4.608, 12.794], [1.743, 5.409, 5.861], [5.978, 4.854, 8.303], [7.446, 5.202, 10.355], [0.517, 6.892, 7.668], [3.38, 1.743, 9.528], [3.618, 5.048, 10.754], [0.481, 6.482, 6.094], [0.49, 7.967, 5.309], [2.345, 2.781, 5.376], [3.814, 0.568, 5.516], [3.111, 7.225, 13.934], [1.744, 8.57, 9.302], [4.057, 5.728, 12.208], [2.765, 4.144, 6.231], [6.256, 7.944, 6.736], [7.869, 2.942, 9.06], [6.019, 4.747, 15.012], [8.501, 5.274, 7.973], [4.593, 1.368, 11.89], [6.557, 0.323, 5.398], [7.849, 10.387, 6.329], [7.12, 3.898, 14.161], [0.773, 7.754, 11.605], [1.267, 0.123, 5.204], [0.912, 2.642, 9.495], [5.297, 0.058, 7.687], [2.272, 2.344, 8.547], [1.971, 1.234, 7.417], [5.749, 4.013, 6.913], [7.004, 6.656, 6.118], [9.687, 7.914, 11.251], [10.12, 2.294, 22.367], [9.687, 0.497, 19.568], [1.084, 2.057, 17.524], [8.739, 5.697, 18.623], [2.812, 9.094, 16.244], [3.722, 4.043, 22.793], [2.28, 7.542, 21.272], [4.871, 5.791, 22.36], [10.201, 4.835, 15.337], [7.78, 7.58, 19.168], [0.849, 9.556, 17.803], [10.119, 5.794, 22.375], [6.12, 5.792, 20.775], [6.162, 0.541, 22.741], [10.062, 2.327, 18.904], [8.202, 9.657, 17.628], [8.971, 7.545, 22.802], [1.6, 1.429, 14.487], [8.974, 0.55, 22.801], [2.762, 0.548, 19.213], [8.972, 4.042, 22.797], [4.869, 9.289, 22.365], [9.712, 9.146, 18.967], [0.87, 9.287, 20.79], [8.472, 1.969, 17.758], [1.333, 5.853, 18.449], [8.495, 3.767, 15.005], [0.914, 4.045, 22.74], [10.239, 4.998, 17.26], [2.255, 4.106, 19.071], [7.664, 6.261, 16.881], [3.398, 9.29, 20.978], [6.743, 0.776, 16.204], [0.76, 9.388, 14.649], [2.936, 9.242, 18.3], [8.65, 2.295, 20.978], [0.914, 0.544, 22.74], [7.536, 7.544, 21.268], [2.532, 7.461, 19.133], [3.722, 7.542, 22.792], [10.121, 9.293, 22.377], [1.652, 7.655, 15.17], [8.649, 9.296, 20.991], [3.394, 5.792, 20.976], [5.018, 10.32, 16.063], [0.877, 2.293, 20.784], [5.212, 6.409, 17.795], [4.573, 3.444, 17.563], [0.868, 5.797, 20.788], [3.401, 2.291, 20.983], [6.163, 4.049, 22.74], [3.023, 2.325, 18.221], [3.723, 0.54, 22.796], [6.551, 7.92, 17.539], [3.4, 0.969, 16.735], [4.962, 9.28, 17.903], [7.151, 4.426, 18.805], [7.537, 0.545, 21.273], [10.277, 7.138, 18.79], [8.648, 5.795, 20.987], [6.162, 7.538, 22.736], [6.032, 4.725, 17.2], [7.534, 4.045, 21.268], [1.161, 0.289, 16.118], [4.869, 2.292, 22.372], [10.399, 6.628, 14.728], [6.123, 2.298, 20.79], [6.158, 8.615, 15.652], [0.913, 7.544, 22.75], [6.123, 9.288, 20.783], [2.284, 4.042, 21.267], [2.286, 0.541, 21.269], [10.283, 0.197, 12.98], [3.662, 7.628, 8.686], [5.616, 6.396, 9.313], [7.346, 7.688, 13.906], [9.291, 1.956, 8.727], [6.268, 2.581, 13.641], [4.184, 4.914, 14.108], [4.662, 9.863, 12.403], [1.949, 6.357, 16.656], [4.63, 5.999, 19.506], [9.727, 4.161, 19.5], [9.609, 0.558, 15.919], [1.324, 4.068, 14.465]]}, "run_times": ["melt and quench of 2 cells with the learned potential PET-MAD, 64 runs (157 atoms): 3,296 to 5,521 s each on 4 vCPUs (AMD EPYC, Intel Xeon).", "r²SCAN relaxation, 126 runs (157 atoms): 100 to 691 s each on 16 vCPUs (AMD EPYC, Intel Xeon).", "HSE06 single point, 4 runs (157 atoms): 333 to 671 s each on 16 vCPUs (AMD EPYC, Intel Xeon)."]}